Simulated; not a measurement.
{"formula": "Li4US5", "space_group": "I4/m", "property": "band gap", "method": {"name": "HSE06, without phonons or spin–orbit coupling, but for the values that name the coupling", "program": "dft", "known_error": "In our three tests on gaps that end in an empty f level, HSE06 without spin–orbit coupling lay 0 to 1.1 eV above the measured optical gap."}, "notes": ["The change that spin–orbit coupling makes to the gap is from HSE06 made self-consistent with it.", "Coordinates of k are in the reciprocal axes of the conventional cell."], "values": {"band_gap_eV": 2.06, "gap_type": "direct", "valence_top_at": "zone-boundary point k = (0.5, 0, 0.5)", "conduction_bottom_at": "zone-boundary point k = (0.5, 0, 0.5)", "least_direct_gap_eV": 2.06, "band_gap_with_spin_orbit_eV": 1.74, "least_direct_gap_with_spin_orbit_eV": 1.74}, "structure": {"cell": {"a": 8.292, "c": 5.298}, "sites": [["Li", "8h", 0.199, 0.3897, 0], ["U", "2a", 0, 0, 0], ["S", "2b", 0, 0, 0.5], ["S", "8h", 0.0896, 0.7118, 0]], "relaxed_in": "r²SCAN", "starting_structure": "a calculated one from the Alexandria database"}, "ground_state": {"method": "r²SCAN", "program": "dft", "energy_above_hull_meV_per_atom": 22, "band_gap_eV": 1.15, "band_gap_with_spin_orbit_eV": 0.93, "magnetic_order": "none"}, "notes_on_the_results": {"notes": ["The valence bands are as high at a point near k = (0.4, 0.4, 0.4), to within 0.01 eV."]}, "run_times": {"this_property": ["HSE06 single point with band energies, 2 runs (10 atoms): 25 s (24 k-points, bands at 2 k-points) and 2.4 min (5×5×5 k-mesh, bands at 8 k-points) on 16 vCPUs (AMD EPYC).", "HSE06+SOC single point with band energies (10 atoms, 24 k-points, bands at 2 k-points): 1.7 min on 16 vCPUs (AMD EPYC).", "Together these used 71 vCPU-minutes."]}}